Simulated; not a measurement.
{"formula": "Ba4InN", "space_group": "Cmcm", "property": "plasma frequency and Fermi velocity", "method": {"name": "r²SCAN+rVV10", "program": "The DFT code and BoltzTraP2 26.3.1", "known_error": "In our tests on 28 metals, its plasma frequencies missed the measured ones by 13% in the median and were mostly too high, most of all in the magnets Fe and FeSn, at 1.7 and 2.6 times the measured."}, "notes": ["BoltzTraP2 interpolated the bands from 1495 irreducible k-points. The sums over the Fermi surface are at 300 K, without spin–orbit coupling. The plasma frequency is Drude's, unscreened. All electrons are taken to have one mean free path λ, which isn't calculated. Correlations that make electrons heavier are left out.", "These are the figures of the magnetic order that is given, and can change much with that order.", "The remaining notes are on the crystal's structure and ground state.", "r²SCAN+rVV10 can give a metal moments that are too large, or that the real one lacks, and can choose the wrong order."], "values": {"plasma_frequency_eV": 1.73, "rms_fermi_velocity_1e5_m_per_s": 2.69, "resistivity_times_mean_free_path_1e-16_ohm_m2": 47.0, "lowest_plasma_frequency_eV": 1.18, "highest_plasma_frequency_eV": 1.97, "resistivity_times_mean_free_path_along_best_axis_1e-16_ohm_m2": 38.1, "resistivity_times_mean_free_path_along_worst_axis_1e-16_ohm_m2": 87.8, "spin_polarisation_of_current_percent": 64}, "structure": {"cell": {"a": 5.613, "b": 20.9, "c": 7.799}, "sites": [["Ba", "4a", 0, 0, 0], ["Ba", "4c", 0, 0.4177, 0.25], ["Ba", "8f", 0, 0.1782, 0.5016], ["In", "4c", 0, 0.6016, 0.25], ["N", "4c", 0, 0.9007, 0.25]], "relaxed_in": "r²SCAN+rVV10", "starting_structure": "a calculated one from the Alexandria database"}, "ground_state": {"method": "r²SCAN+rVV10", "program": "dft", "energy_above_hull_meV_per_atom": 15, "magnetic_order": "ferromagnetic"}, "notes_on_the_results": {"notes": ["The plasma frequency is 1.97 eV along c, 1.93 along a and 1.18 along b, with a root mean square of 1.73.", "The resistivity times λ is 38.1 × 10⁻¹⁶ Ω m² along c, 38.2 along a and 87.8 along b, with a harmonic mean of 47.0.", "The mean plasma frequency is 1.57 eV for the majority spin and 0.73 eV for the minority spin, which add in squares. In these sums the two spins have 0.53 and 0.07 states per eV and atom, with root-mean-square velocities of 2.60 and 3.25 × 10⁵ m/s. With one relaxation time, the current's spin polarisation is 64%, in favour of the majority spin."]}, "run_times": {"this_property": ["r²SCAN+rVV10 single point with band energies, 10 runs (12 atoms, 200 k-points, spin-polarised): from 38 s (bands at 40 k-points) to 93 s (bands at 747 k-points) on 16 vCPUs (AMD EPYC), summing to 11 min.", "BoltzTraP2, band interpolation and Boltzmann transport, 5 runs (12 atoms, 14 bands): from 2 s (40 irreducible k-points) to 13 s (1,495 irreducible k-points) on 4 vCPUs (Intel Xeon), summing to 24 s.", "Together these used 2.9 vCPU-hours."]}}